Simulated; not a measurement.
{"formula": "C11H11IN4O", "space_group": "P-1", "property": "refractive index and optical absorption", "method": {"name": "r²SCAN+rVV10 by independent particles, moved to HSE06's gap, without excitons, local fields, phonons or spin–orbit coupling", "program": "dft", "known_error": "In our tests on three crystals of molecules or rare-gas atoms the refractive index was 6 to 9% too high, partly because their relaxed cells are denser than the measured ones."}, "notes": ["Local fields, which are strong in a molecule or a molecular ion, would lower the index most along its bonds, and can halve the birefringence, though they hardly changed a carbonate's. If p, d or f levels of I form a band edge, spin–orbit coupling mixes them, which can brighten a weak or forbidden transition, though not one that parity forbids, and can shrink the spread between polarisations.", "The onsets rest on HSE06's gap, which is too narrow in such crystals, and leave out excitons, which lower a real edge and so take back much of that error, or reverse it. In our two tests, that gap lay 0.3 and 0.4 eV above the measured edge of absorption.", "The remaining notes are on the crystal's structure and ground state.", "With spin–orbit coupling a gap in r²SCAN+rVV10 is usually too narrow, so it needn't be nearer the real one than the gap without."], "caution": "Some of these results are doubtful; see the notes after them.", "values": {"refractive_index_at_long_wavelengths": 1.87, "electronic_permittivity": 3.51, "refractive_index_at_589_nm": 1.96, "refractive_index_at_589_nm_by_polarisation": {"at 39° from b": 1.63, "at 34° from a": 2.04, "at 46° from c": 2.18}, "birefringence_at_long_wavelengths": 0.454, "birefringence_at_589_nm": 0.555, "abbe_number": null, "onset_of_direct_absorption_at_1_per_μm_eV": 2.73, "onset_above_band_gap_eV": 0.15, "onset_of_direct_absorption_at_10_per_μm_eV": 3.88, "direct_absorption_at_589_nm_per_μm": 0, "efficiency_of_an_ideal_solar_cell_0.5_μm_thick_by_direct_absorption_percent": 8.0}, "structure": {"cell": {"a": 7.292, "b": 8.341, "c": 10.163, "alpha": 98.25, "beta": 103.33, "gamma": 99.79}, "sites": [["C", "2i", 0.0854, 0.4108, 0.2039], ["C", "2i", 0.0947, 0.2214, 0.0056], ["C", "2i", 0.0966, 0.7741, 0.0585], ["C", "2i", 0.1054, 0.5849, 0.8591], ["C", "2i", 0.1691, 0.9307, 0.7204], ["C", "2i", 0.186, 0.3156, 0.1365], ["C", "2i", 0.1821, 0.872, 0.1932], ["C", "2i", 0.1971, 0.1176, 0.9354], ["C", "2i", 0.1824, 0.7463, 0.5367], ["C", "2i", 0.1964, 0.6757, 0.9901], ["C", "2i", 0.3826, 0.8015, 0.6386], ["H", "2i", 0.0692, 0.1483, 0.4482], ["H", "2i", 0.1579, 0.4834, 0.3057], ["H", "2i", 0.1166, 0.6182, 0.537], ["H", "2i", 0.1826, 0.5092, 0.8049], ["H", "2i", 0.1853, 0.7593, 0.4323], ["H", "2i", 0.3348, 0.3152, 0.1831], ["H", "2i", 0.3282, 0.8678, 0.2472], ["H", "2i", 0.3436, 0.6725, 0.0407], ["H", "2i", 0.4421, 0.6952, 0.664], ["H", "2i", 0.4332, 0.9415, 0.8519], ["H", "2i", 0.4837, 0.8816, 0.5993], ["O", "2i", 0.3616, 0.1021, 0.9842], ["N", "2i", 0.0744, 0.8596, 0.5926], ["N", "2i", 0.0896, 0.0292, 0.8034], ["N", "2i", 0.0969, 0.9651, 0.2606], ["N", "2i", 0.3407, 0.8953, 0.7577], ["I", "2i", 0.3782, 0.3181, 0.642]], "relaxed_in": "r²SCAN+rVV10", "starting_structure": "a measured one from the Crystallography Open Database"}, "ground_state": {"method": "r²SCAN+rVV10", "program": "dft", "energy_above_hull_meV_per_atom": 220, "magnetic_order": "none"}, "notes_on_the_results": {"notes": ["Every transition is moved up by 0.68 eV, which makes the least direct gap 2.61 eV, as in HSE06. That is also its band gap, to within 0.02 eV.", "The transition across r²SCAN+rVV10's least direct gap, at Γ, is weak: its Kane energy 2|p|²/m is 0.01 eV, as a mean over polarisations. The first transition at that point whose mean Kane energy is 1 eV or more lies 1.59 eV higher.", "Some polarisation reaches 1 per μm at 2.64 eV, and at 2.84 eV all of them do, a spread of 0.20 eV. The first polarisation lies at 20° from b and the last at 41° from b, 41° apart. In between, the strongest absorption falls back to 0.80 per μm, at 2.71 eV.", "Up to 10 eV, the mean ε₂, smoothed by 0.1 eV, has 5 peaks, of which the lowest in energy and the most prominent are 0.93 at 3.0 eV, 4.0 at 4.5 eV, 2.8 at 7.1 eV and 2.9 at 7.8 eV.", "The mean index rises by 0.1103 from 656 to 486 nm, for an Abbe number of 8.7, which doesn't count, since the crystal absorbs at or near those wavelengths.", "Sunlight (AM1.5G) offers 5.2 mA/cm² above the band gap of 2.59 eV, of which a film 500 nm thick on a mirror, with no reflection at its front, absorbs 3.8. With only the radiative loss of a perfect absorber with that gap, a film's efficiency would be 8.0%.", "Spin–orbit coupling, which is left out, narrows the least direct gap by 0.24 eV, and may move the onsets by as much.", "The remaining notes are on the crystal's structure and ground state.", "Its volume ends 5% smaller than in the measured structure from which it began. The calculation leaves out thermal and zero-point expansion.", "In our tests on crystals of molecules, so narrow a gap in r²SCAN+rVV10 was typically 25 to 40% narrower than HSE06's, which may itself be too narrow."]}, "run_times": {"this_property": ["HSE06 single point with band energies (56 atoms, 24 k-points, bands at 4 k-points): 26 s on 32 vCPUs (AMD EPYC).", "r²SCAN+rVV10 single point with independent-particle optics (56 atoms, 36 k-points, 237 bands, k·p interpolation between the k-points): 36 s on 16 vCPUs (AMD EPYC).", "r²SCAN+rVV10 single point with independent-particle optics (56 atoms, 36 k-points, 1 k-point for the optics, 74 empty bands): 21 s on 16 vCPUs (AMD EPYC).", "Together these used 29 vCPU-minutes."]}}